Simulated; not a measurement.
{"formula": "PuBr2Cl6", "space_group": "C2/c", "property": "magnetic ground state among collinear orders", "method": {"name": "r²SCAN+rVV10", "program": "dft", "known_error": "On compounds of Ce, Yb and the actinides in our tests, it told rightly whether a magnet has a net moment or is an antiferromagnet in 29 of 41, and gave moments to 30 of 43 that have no magnetic order."}, "notes": ["The moments are spins alone, and a site's is that within a sphere whose radius is about 0.4 of its atom's shortest bond.", "A label such as Cl1 counts that element's sites, in the structure's order.", "The values with spin–orbit coupling rest on a further run, with no atom moved and the spins started along c. All the others leave it out. A small change in an actinide's spin doesn't show that the coupling matters little.", "A partly filled 5f shell has several states in r²SCAN, and a calculation can end in one that is up to 0.1 eV per atom above the lowest, with another gap and another ranking of the magnetic orders.", "The moments on plutonium are the spins alone, without the orbital moment, which opposes the spin and is usually as large or larger. The real moments on plutonium, and their order, may be quite different, or they may vanish.", "r²SCAN puts the filled 5f levels of plutonium too high and the empty ones too low, so the real gap may be much wider than r²SCAN's, as it was by 1.5 to 2 eV in our tests of three dioxides."], "caution": "Some of these results are doubtful; see the notes after them.", "structure": {"cell": {"a": 13.13, "b": 12.013, "c": 7.223, "beta": 98.28}, "sites": [["Pu", "4e", 0, 0.0872, 0.25], ["Br", "8f", 0.1353, 0.4984, 0.1593], ["Cl", "8f", 0.1044, 0.0738, 0.9588], ["Cl", "8f", 0.1205, 0.2254, 0.4139], ["Cl", "8f", 0.1334, 0.3691, 0.91]], "relaxed_in": "r²SCAN+rVV10", "starting_structure": "a calculated one from the Alexandria database"}, "values": {"magnetic_order": "ferromagnetic", "kind_of_order_is_decided_in_this_method": false, "net_moment_μB_per_formula_unit": 4.0, "magnetisation_T": 0.17, "site_moments_μB": {"Pu": 3.81, "Cl1": -0.03, "Cl2": -0.05}, "with_spin_orbit": {"sizes_of_spin_moments_μB": {"Pu": 3.62}, "net_spin_moment_μB_per_formula_unit": 3.85}, "without_it_on_the_same_k_points": {"sizes_of_spin_moments_μB": {"Pu": 3.81}, "net_spin_moment_μB_per_formula_unit": 4.0}, "list_of_orders": [{"order": "parallel spins", "energy_meV_per_magnetic_atom": 0}, {"order": "spins opposed in none of the Pu–Pu pairs at 4.17 Å and half at 8.04 Å", "energy_meV_per_magnetic_atom": 0.1}, {"order": "spins opposed in none of the Pu–Pu pairs at 4.17 Å and all at 8.04 Å", "energy_meV_per_magnetic_atom": 0.3}, {"order": "spins opposed in half of the Pu–Pu pairs at 4.17 Å and none at 8.04 Å", "energy_meV_per_magnetic_atom": 3.6}, {"order": "spins opposed in all of the Pu–Pu pairs at 4.17 Å and none at 8.04 Å", "energy_meV_per_magnetic_atom": 6.9}]}, "ground_state": {"method": "r²SCAN+rVV10", "program": "dft", "energy_above_hull_meV_per_atom": 62}, "notes_on_the_results": {"notes": ["By their coarse meshes of k-points, the list's energies can be several meV off.", "The magnetic order is undecided, since the lowest states are too close to rank with confidence. One of them has opposed spins and no net moment, and the values are for another.", "This is the lowest state found from 14 collinear starts. The list's distances and energies, per Pu, are from rougher runs with fewer k-points, on the structure relaxed from parallel spins. With the full k-points, and relaxed only where that promised a gain, the best other state lies 0.1 meV per Pu higher. The list leaves out further states, from +3.8 up."]}}